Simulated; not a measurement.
{"formula": "CuH3IO6·H2O", "space_group": "P2_12_12_1", "property": "magnetic ground state among collinear orders", "method": {"name": "r²SCAN+rVV10", "program": "dft", "known_error": "On insulators without a U in our tests, it told rightly whether a magnet has a net moment or is an antiferromagnet in 124 of 135, missed measured ordered moments by 0.4 μB on average, and gave an order to 9 of 22 that really have none. Its competing phases and elements may have used any of our builds. Put on one zero, their energies agreed within 0.13 meV per atom in nine of ten, but about one magnetic run in fifty ended in another state."}, "notes": ["The moments are spins alone, and a site's is that within a sphere whose radius is about 0.4 of its atom's shortest bond.", "A label such as O2 counts that element's sites, in the structure's order.", "The values with spin–orbit coupling rest on a further run, with no atom moved and the spins started along c. All the others leave it out.", "Without a U, the gap in r²SCAN+rVV10 of a compound with moments on an open d shell can be several times too narrow."], "caution": "Some of these results are doubtful; see the notes after them.", "structure": {"cell": {"a": 5.268, "b": 6.155, "c": 15.724}, "sites": [["Cu", "4a", 0.1558, 0.1358, 0.0627], ["H", "4a", 0.0216, 0.7174, 0.0866], ["H", "4a", 0.0619, 0.2853, 0.5029], ["H", "4a", 0.0337, 0.0449, 0.6698], ["H", "4a", 0.074, 0.0828, 0.2656], ["H", "4a", 0.1105, 0.429, 0.6649], ["I", "4a", 0.2089, 0.2032, 0.8464], ["O", "4a", 0.0009, 0.451, 0.8817], ["O", "4a", 0.0096, 0.6198, 0.329], ["O", "4a", 0.0767, 0.5342, 0.6179], ["O", "4a", 0.1115, 0.0609, 0.3279], ["O", "4a", 0.1051, 0.2262, 0.7369], ["O", "4a", 0.0813, 0.7954, 0.0362], ["O", "4a", 0.1673, 0.8055, 0.4593]], "relaxed_in": "r²SCAN+rVV10", "starting_structure": "a calculated one from the Materials Project"}, "values": {"magnetic_order": "antiferromagnetic", "kind_of_order_is_decided_in_this_method": true, "net_moment_μB_per_formula_unit": 0.0, "site_moments_μB": {"Cu": [0.67, -0.67], "O2": [0.07, -0.07]}, "with_spin_orbit": {"sizes_of_spin_moments_μB": {"Cu": 0.67}}, "without_it_on_the_same_k_points": {"sizes_of_spin_moments_μB": {"Cu": 0.67}}, "list_of_orders": [{"order": "the ground state's order (spins opposed in all of the Cu–Cu pairs at 3.57 Å, none at 5.26 Å, all at 5.79 Å and all at 6.86 Å)", "energy_meV_per_magnetic_atom": -32}, {"order": "spins opposed in all of the Cu–Cu pairs at 3.57 Å, none at 5.26 Å, none at 5.79 Å and half at 6.86 Å", "energy_meV_per_magnetic_atom": -32}, {"order": "spins opposed in all of the Cu–Cu pairs at 3.57 Å, none at 5.26 Å, all at 5.79 Å and none at 6.86 Å", "energy_meV_per_magnetic_atom": -32}, {"order": "spins opposed in half of the Cu–Cu pairs at 3.57 Å, none at 5.26 Å, half at 5.79 Å and half at 6.86 Å", "energy_meV_per_magnetic_atom": -16.1}, {"order": "parallel spins", "energy_meV_per_magnetic_atom": 0}]}, "ground_state": {"method": "r²SCAN+rVV10", "program": "dft", "energy_above_hull_meV_per_atom": 27}, "notes_on_the_results": {"notes": ["By their coarse meshes of k-points, the list's energies can be several meV off.", "Spins are opposed in all of the Cu–Cu pairs at 3.58 Å. The spins form alternating (001) layers, 2.0 to 5.9 Å apart.", "This is the lowest state found from 11 collinear starts. The list's distances and energies, per Cu, are from rougher runs with fewer k-points, on the structure relaxed from parallel spins. With the two compared states relaxed and with the full k-points, this state lies 35 meV per Cu below parallel spins. The list leaves out further states, from −16.0 up."]}}